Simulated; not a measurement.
{"formula": "MnNi2Rh", "space_group": "P4/mmm", "property": "Bader charges", "method": {"name": "r²SCAN, with Bader's analysis of the density", "program": "our DFT code", "known_error": "In our tests on over 100 crystals, our DFT code's and VASP's mean charges of an element differed by 0.01 e in the median, and by about 0.3 e at most, in perchlorates, where our DFT code's match a calculation with all the electrons."}, "notes": ["A Bader charge is not an oxidation state: in a salt it's usually smaller, and in an alloy it also counts how the atoms share the space.", "Our own script averages the atoms' charges, and gives any maximum of the density on a bond between two like atoms of a non-metal or metalloid to those atoms.", "Electrons between the atoms, as in an electride, count as an atom's unless the density has a maximum there.", "The remaining notes are on the crystal's structure and ground state.", "r²SCAN can give a metal moments that are too large, or that the real one lacks, and can choose the wrong order."], "caution": "The crystal's structure or ground state is in some doubt; see the notes after the results.", "values": {"mean_charges_e": {"Mn": 0.78, "Ni": -0.09, "Rh": -0.6}, "mean_basin_volumes_Å3": {"Mn": 10.0, "Ni": 11.4, "Rh": 15.6}}, "structure": {"cell": {"a": 3.629, "c": 3.682}, "sites": [["Mn", "1a", 0, 0, 0], ["Ni", "2e", 0, 0.5, 0.5], ["Rh", "1c", 0.5, 0.5, 0]], "relaxed_in": "r²SCAN", "starting_structure": "a calculated one from the Alexandria database"}, "ground_state": {"method": "r²SCAN", "program": "our DFT code", "energy_above_hull_meV_per_atom": 42, "magnetic_order": "ferromagnetic", "kind_of_order_is_decided_in_this_method": false}, "notes_on_the_results": {"notes": ["The remaining notes are on the crystal's structure and ground state.", "The magnetic order is undecided, since the lowest states are too close to rank with confidence."]}, "run_times": {"this_property": ["Our DFT code, r²SCAN single point with Bader charges (4 atoms, 4,704 k-points, spin-polarised): 1.8 min on 4 vCPUs (AMD EPYC)."]}}